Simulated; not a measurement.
{"material": "amorphous Zr₄₅Sr₃₃Al₁₇La₅ oxynitride with 38% N", "nominal_atomic_percent": {"Al": 7.36, "La": 2.16, "N": 21.56, "O": 35.17, "Sr": 14.28, "Zr": 19.47}, "how_its_cells_were_made": "The learned potential PET-MAD-S 1.6 cooled 6 melts of about 98 atoms (starting temperature 3700 to 4400 K) at 81 to 96 K/ps, with its pressure corrected to DFT's, to 45% of their starting temperature, and then to 300 K in a few ps. VASP, in r²SCAN+rVV10 without spin, then relaxed each glass's atoms and volume at 0 K. Springs kept the hot anions from pairing. So fast a quench leaves more disorder than a real glass has, and the composition may really crystallise or unmix.", "cell": "Number 1 of 6. One cell's values scatter about the glass's.", "atoms_in_the_cell": {"Al": 7, "La": 2, "N": 21, "O": 34, "Sr": 14, "Zr": 19}, "structure": {"method": "A learned potential's quench, last relaxed in r²SCAN+rVV10 by our DFT code.", "cubic_cell_side_angstrom": 11.464, "positions_angstrom": {"Al": [[5.82, 5.24, 6.63], [0.07, 5.58, 3.98], [8.74, 6.85, 3.42], [6.49, 6.09, 0.93], [4.43, 7.32, 8.03], [1.47, 6.78, 6.89], [11.22, 9.32, 7.18]], "La": [[7.24, 0.83, 2.34], [1.26, 3.86, 1.38]], "N": [[10.39, 5.12, 0.69], [8.63, 2.9, 11.01], [3.13, 1.77, 0.51], [5.85, 10.97, 10.01], [1.04, 6.32, 2.42], [5.06, 0.22, 6.95], [2.13, 4.13, 10.44], [3.64, 9.86, 0.73], [5.4, 10.57, 3.64], [8.95, 2.66, 2.44], [9.74, 5.64, 4.31], [11.11, 0.41, 4.24], [7.35, 7.87, 4.23], [8.94, 0.0, 0.35], [4.79, 4.42, 7.96], [1.06, 6.64, 5.14], [11.46, 1.79, 10.36], [5.2, 7.15, 1.55], [2.68, 2.55, 8.09], [5.4, 5.24, 4.81], [9.85, 8.55, 11.29]], "O": [[1.04, 7.21, 11.15], [5.22, 2.67, 5.79], [0.87, 5.35, 7.81], [8.16, 0.18, 8.66], [1.03, 9.44, 3.23], [7.5, 4.66, 6.75], [10.1, 8.68, 8.35], [6.2, 2.33, 9.2], [4.49, 9.09, 8.2], [6.73, 9.58, 1.2], [2.75, 11.42, 9.73], [5.9, 1.33, 0.5], [5.94, 6.88, 7.28], [7.41, 6.6, 10.99], [6.19, 4.36, 0.62], [7.61, 5.86, 2.33], [5.32, 2.25, 3.06], [0.64, 3.82, 3.92], [2.95, 1.05, 4.82], [7.4, 8.66, 8.96], [3.43, 4.26, 2.1], [9.77, 8.08, 2.51], [7.48, 9.91, 6.43], [3.91, 6.91, 9.7], [7.26, 0.8, 4.73], [8.72, 10.41, 3.17], [0.13, 11.03, 7.48], [10.08, 2.58, 5.73], [1.28, 8.48, 7.45], [3.15, 6.49, 7.17], [10.29, 9.25, 5.68], [9.25, 5.87, 8.79], [0.17, 1.89, 1.92], [3.93, 8.01, 3.78]], "Sr": [[3.14, 6.19, 0.41], [8.17, 7.58, 6.67], [9.94, 4.79, 6.61], [5.7, 8.44, 10.61], [2.18, 8.8, 9.92], [7.04, 4.6, 9.35], [3.42, 3.84, 4.54], [9.07, 0.45, 6.42], [2.85, 10.65, 7.33], [1.97, 0.25, 2.68], [10.27, 10.8, 9.64], [11.0, 4.47, 9.81], [0.92, 1.61, 6.32], [7.3, 3.54, 4.62]], "Zr": [[4.72, 2.93, 1.28], [1.92, 7.66, 3.67], [4.21, 0.06, 11.16], [5.64, 6.79, 3.7], [6.25, 10.37, 8.09], [7.16, 9.92, 4.49], [10.66, 9.98, 3.9], [7.27, 1.05, 10.27], [8.59, 4.22, 1.12], [5.0, 0.81, 4.98], [2.81, 4.7, 8.56], [4.78, 2.36, 7.75], [11.06, 7.03, 0.98], [8.71, 9.53, 1.17], [1.99, 2.0, 10.08], [8.91, 7.61, 9.72], [10.1, 1.7, 0.45], [10.58, 2.37, 3.74], [4.88, 9.19, 2.14]]}}, "density": {"method": "The volume that VASP's r²SCAN+rVV10 gave after the learned potential's quench.", "known_error": "It was 4% from the measured density (root mean square) in 45 oxide glasses and dense films.", "g_per_cm3": 4.7}, "thermal_conductivity": {"method": "Calculated by the harmonic theory of Allen and Feldman, in r²SCAN+rVV10 without spin, by our plane-wave PAW DFT code. That relaxed the cell's atoms again at its volume, to 0.003 eV/Å, and found its force constants by perturbation theory, at 500 eV and Γ. They were interpolated to 4×4×4 wavevectors, with the long-ranged forces of the Born charges. A mode's diffusivity sums its couplings to the others by the heat flux, and we gave that sum's delta function a Gaussian's standard deviation of 1 meV, which is four spacings of the lower half of the modes. The modes have Bose–Einstein statistics, and the structure is frozen at every temperature. Anharmonicity, the long free paths of sound waves, any electrons' heat and a film's interfaces are left out.", "known_error": "It usually reads low, and it failed its check on films. For about 55 bulk oxide glasses at room temperature, it gave a median 0.8 of the measured value, and 0.65 to 1.1 for eight in ten. About a quarter of those were measured as diffusivities, which we multiplied by our own heat capacities. For 19 oxide and nitride films the median was 0.8 too, but that range was 0.5 to 1.6, and it predicted the changes between one laboratory's films no better than assuming none. In–Zn and In–Ga–Zn oxides read 0.45 to 0.75, and no oxide of Hf or Zr could be checked. Other temperatures are nearly unchecked, and the cold values can be much lower still, as Si₃N₄'s was at 100 K.", "at_300_k_w_per_m_k": 0.75, "along_x_y_and_z_at_300_k_w_per_m_k": [0.717, 0.771, 0.763], "by_temperature_w_per_m_k": {"100 K": 0.416, "150 K": 0.549, "200 K": 0.641, "250 K": 0.705, "300 K": 0.75, "400 K": 0.807, "500 K": 0.839, "600 K": 0.858}}, "dielectric_response": {"method": "Perturbation theory in r²SCAN+rVV10 by our DFT code, on a shifted 2×2×2 mesh, with the ions' part from the harmonic modes at Γ. One soft mode can dominate that part in a cell.", "known_error": "These weren't themselves checked against measurements. In 356 oxide cells both constants were a median 2% above those of a method in VASP, whose static constant erred by about 25% against measured oxides. That one was 1.6 to 1.8 times too high for five of nine films with much La or Zr, and only 0.4 to 0.6 of the four highest measured constants, those of Nb₂O₅, SrTa₂O₆, LaLuO₃ and a bismuth borate.", "electronic_dielectric_constant": 4.58, "static_dielectric_constant": 16.2, "mean_born_charges_e": {"Al": 2.68, "La": 3.96, "N": -2.97, "O": -2.41, "Sr": 2.51, "Zr": 4.35}}, "run_times": ["r²SCAN+rVV10 relaxation, perturbation theory with a field and Allen–Feldman sums in our DFT code (97 atoms): 501 s on 16 vCPUs (AMD EPYC)."]}